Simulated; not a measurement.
{"formula": "LiBi", "space_group": "P4/mmm", "property": "optical response and colour of a metal", "method": {"name": "r²SCAN", "program": "dft", "known_error": "In our tests on 21 metals, its reflectance near 633 nm missed the measured one by 4 percentage points in the median, but by 19 to 28 in copper, TiN and AuAl₂, and in an earlier test by 38 in VN."}, "notes": ["The spectrum is that of independent particles, without local fields or spin–orbit coupling. The free electrons' damping isn't calculated, but taken as 0.1 eV. The transitions between bands are smeared by 0.1 eV, and their lifetimes, which would smooth peaks and dips, are left out.", "A reflectance is a flat surface's at normal incidence, and the colour is that of its mirror reflection in daylight. They and ε are means over polarisations. The film is free-standing and has that mean ε, and the sunlight is AM1.5G. The sphere is far smaller than the wavelength, and a value for a range is a mean over photon energy.", "The lowest plasmon is taken as the first energy at which ε₁ rises through zero with an ε₂ under 2, or under 5 if that zero is sharp. The strongest peak of energy loss can lie far higher."], "caution": "The crystal's structure or ground state is in some doubt; see the notes after the results.", "structure": {"cell": {"a": 3.33, "c": 4.31}, "sites": [["Li", "1a", 0, 0, 0], ["Bi", "1d", 0.5, 0.5, 0.5]], "relaxed_in": "r²SCAN", "starting_structure": "a calculated one from the Materials Project"}, "values": {"unscreened_plasma_energy_of_free_electrons_eV": 8.66, "least_unscreened_plasma_energy_over_polarisations_eV": 5.59, "polarisation_of_plasmon_and_onset": "across c", "lowest_plasmon_eV": 4.02, "interband_onset_eV": null, "width_of_clear_window_above_plasmon_eV": 0.0, "reflectance_percent": {"450 nm": 69, "550 nm": 66, "633 nm": 83, "650 nm": 86}, "permittivity_at_633_nm": {"ε1": -16, "ε2": 1.6}, "interband_ε2": {"0.5 eV": 31, "0.75 eV": 15, "1 eV": 4.6, "1.25 eV": 2.2, "1.5 eV": 1.2, "2 eV": 0.56, "3 eV": 1.1, "5 eV": 5.5}, "plasmonic_quality_−ε1/ε2_at_633_nm": 10, "colour_CIELAB": {"L*": 86, "a*": 7, "b*": 0, "C*": 7}, "sunlight_absorbed_by_an_opaque_piece_percent": 17, "daylight_through_a_10_nm_film_percent": 62, "width_of_hyperbolic_range_eV": 1.17, "absorption_of_a_small_sphere_in_water_um2_per_um3": {"400 to 700 nm": 20, "700 to 1350 nm": 6.2}, "mean_interband_ε2_from_800_to_2500_nm": 9.5}, "ground_state": {"method": "r²SCAN", "program": "dft", "energy_above_hull_meV_per_atom": 17, "magnetic_order": "none"}, "notes_on_the_results": {"notes": ["The free electrons' plasma energy is 8.66 eV (9.8 across c and 5.6 along c). The plasmon is given for light polarised across c, where the crystal conducts best. With the transitions between bands, the lowest plasmon lies at 4.02 eV, where that polarisation's ε₁ rises through zero and ε₂, with the free electrons' part, is 3.3. With such a loss a zero counts only if its width is under a fifth of its energy, and this one's width is 0.63 eV. By axis, the lowest plasmons are: 4.02 eV across c and 2.10 eV along c.", "Up to 8 eV, the mean ε₂ of the transitions between bands has local peaks of 7.3 at 4.3 eV and 7.7 at 5.6 eV. For light polarised across c, the ε₂ of the transitions between bands is already over 1 at 0.3 eV, the lowest energy that is looked at, so no onset is given. But it falls under 1 higher up. Counting only energies below 5 eV, it stays there longest from 1.65 eV, and that stretch ends at 3.01 eV. It is over 1 at the plasmon, so no clear window, in which it would stay under 1, opens there.", "At 633 nm, by axis, ε is −24 + 1.9i across c and −1.5 + 1.0i along c. Depending on the polarisation, it reflects 97% across c and 55% along c, a contrast of 42 points.", "Between 0.5 and 5 eV, a small sphere of it in water absorbs with its most prominent peak at 3.06 eV, where its cross-section for each volume is 103 μm² per μm³ and ε is −4.3 + 1.8i for the polarisation that absorbs most. The sphere's plasmon needs ε₁ near −3.5 and a small ε₂.", "From 2.20 eV to 3.37 eV the crystal is hyperbolic: ε₁ is negative for one polarisation and positive for another, and in both larger in size than ε₂. The loss matters least at 2.84 eV, where ε is −7.3 + 0.70i across c and 6.4 + 1.1i along c. Its lower end is set by the positive ε₁, and just beyond it ε is 0.85 + 0.89i along c. Its upper end is set by the negative ε₁, and just beyond it ε is −3.0 + 3.0i across c.", "The remaining notes are on the crystal's structure and ground state.", "Learned potentials relaxed some other structures of this formula and put them higher, and DFT didn't calculate them, so one may still be lower."]}, "run_times": {"this_property": ["r²SCAN single point with independent-particle optics (2 atoms, 1,134 k-points, 15 empty bands): 37 s on 4 vCPUs (AMD EPYC)."]}}